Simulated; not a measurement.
{"formula": "Sr6Cu3P5", "space_group": "P4_2mc", "property": "Bader charges", "method": {"name": "r²SCAN+rVV10, with Bader's analysis of the density", "program": "our DFT code", "known_error": "In our tests on over 100 crystals, our DFT code's and VASP's mean charges of an element differed by 0.01 e in the median, and by about 0.3 e at most, in perchlorates, where our DFT code's match a calculation with all the electrons."}, "notes": ["Sites are numbered by element in the order of the structure's list, and are given only where an element's atoms differ by 0.05 e or more.", "A Bader charge is not an oxidation state: in a salt it's usually smaller, and in an alloy it also counts how the atoms share the space.", "Our own script averages the atoms' charges, and gives any maximum of the density on a bond between two like atoms of a non-metal or metalloid to those atoms.", "The remaining notes are on the crystal's structure and ground state.", "The gap in r²SCAN+rVV10 is typically 20 to 30% too narrow, by our tests."], "values": {"mean_charges_e": {"Sr": 1.44, "Cu": -0.12, "P": -1.65}, "charges_of_unlike_sites_e": {"P1": -1.4, "P2": -1.73, "P3": -1.71}, "mean_basin_volumes_Å3": {"Sr": 22.1, "Cu": 25.1, "P": 39.5}}, "structure": {"cell": {"a": 9.901, "c": 8.265}, "sites": [["Sr", "2a", 0, 0, 0], ["Sr", "2c", 0, 0.5, 0.0589], ["Sr", "8f", 0.258, 0.3073, 0.7145], ["Cu", "2b", 0.5, 0.5, 0.4821], ["Cu", "4d", 0.3687, 0, 0.9416], ["P", "2c", 0, 0.5, 0.6563], ["P", "4d", 0.2212, 0, 0.746], ["P", "4e", 0.2852, 0.5, 0.9964]], "relaxed_in": "r²SCAN+rVV10", "starting_structure": "a calculated one from the Alexandria database"}, "ground_state": {"method": "r²SCAN+rVV10", "program": "our DFT code", "energy_above_hull_meV_per_atom": 123, "magnetic_order": "none"}, "run_times": {"this_property": ["Our DFT code, r²SCAN+rVV10 single point with Bader charges (28 atoms, 54 k-points): 27 s on 16 vCPUs (AMD EPYC)."]}}